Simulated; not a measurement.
{"title": "Diffusion of Be through TiSi, by Si vacancies", "series": ["Be in silicides, on a non-metal's site", "Guests in TiSi, on the Si site"], "method": "Plane-wave PAW DFT in our DFT code, in a neutral periodic cell of the ideal crystal, of fixed size, at 0 K, with no zero-point energy or spin–orbit coupling. The learned potential PET-MAD-S 1.6 proposed starting structures, and gives none of the values. r²SCAN relaxed them with quicker settings: a 2×2×2 k-mesh, a smearing of 0.2 eV, coarser grids, larger cores for a host's late metals, and plane waves that fade out around 390 eV. r²SCAN's energies are single points at those structures, on a 6×6×5 mesh (interpolated from a coarser one) with that cutoff at 390 eV and a search for lower electronic and magnetic states, and are extrapolated from a smearing of 0.1 eV to none. PBEsol, RPBE and optB86b-vdW gave single points on the coarse mesh, with spin only where r²SCAN has moments and with those structures stretched to each one's own lattice, and take r²SCAN's correction for the mesh.", "search": "The potential found 25 forms and tried 95 paths between them. r²SCAN then made 17 relaxations, screened the saddles that could matter by single points, and made 8 climbing-image elastic bands, from bent starts. No saddle's vibrations were calculated. The search allows one vacancy, within 5.0 Å of the guest, and at most one host atom on a wrong site, so it leaves out clusters of vacancies. This is diffusion through the perfect lattice, while in a real film grain boundaries are often much faster.", "definitions": "The migration barrier is the highest saddle of the lowest path found on which the guest can travel without end, over the defect's lowest form. The pair has to travel as a whole, so the vacancy must also get round the guest, or leave it and come back. A binding energy is positive where the two attract. The activation energies are the highest saddle over the lone guest on its site, with and without the cost of making the vacancy, and hold at low temperature while few guests are paired. But where a vacancy costs less than the binding energy, most guests on these sites are paired in equilibrium, so the one with equilibrium vacancies counts from the pair, and equals the migration barrier. Clusters aren't allowed for. A guest that prefers another sort of site has to pay that difference too. A removed host atom goes to a reservoir at either of two limits. Each is where the host meets that pure element (hexagonal close-packed Ti; diamond-cubic Si) or, if that comes first, where the other element's vacancies cost nothing. Each method has its own limits, which are named as in r²SCAN. These are outer bounds, which ignore antisites, the host's other compounds and any that the guest would form. A relaxation volume is by how much the defect would swell the crystal at a fixed shape (which the bulk modulus also assumes), and directions are on the conventional cell's three axes.", "known_errors": "Against measurements, the main method's activation energies with equilibrium vacancies, taken at a pure element's chemical potential or midway between the two and not at these records' narrower limits, were 51% off on average (2.25 eV, and at worst 101% too high, for Mo in MoSi₂) for 10 cases in TiC, ZrC, NbC, NiAl, MoSi₂, TiSi₂, CoSi₂ and TiN, and 9 were too high. That misses our mark for the values. The other functionals erred alike. The cell's size and the search's limits explain a part. The rest, which wasn't tested, is probably that real samples are off stoichiometry, and diffuse by clusters of defects or along boundaries. So diffusion in a real film may be many decades faster. The barrier wasn't checked apart from the other terms. In tests, a final mesh 1.6 times as dense moved 9 barriers by 0.01 eV on average (0.4% of their size, and 0.03 eV at most), and 21 vacancies' formation energies by 0.03 eV on average (1.4% of their size, and 0.13 eV at most). Cells of twice the size moved 14 barriers by 0.09 eV on average (3.0% of their size, and 0.39 eV at most), and 12 vacancies' formation energies by 0.07 eV on average (2.3% of their size, and 0.29 eV at most). VASP in our DFT code's place moved 7 barriers by 0.01 eV on average (0.3% of their size, and 0.02 eV at most), and 4 vacancies' formation energies by 0.01 eV on average (0.3% of their size, and 0.02 eV at most). The search can miss a lower path or form. Of 53 routes that a test searched again, twice as hard and with other potentials, 4 ended with a saddle or a resting form over 0.1 eV lower, and 2 with one that much higher, by up to 23% of the barrier. Binding energies are less sure in proportion. The denser mesh moved 7 of them by 0.03 eV on average (9% of their size, and 0.06 eV at most), and the larger cells moved 10 by 0.04 eV (10%, and 0.14 eV at most).", "host": {"name": "TiSi", "structure": "FeB type", "space_group": "Pnma (62)", "r²SCAN lattice constants, Å": [6.507, 3.631, 4.99], "r²SCAN bulk modulus, GPa": 155, "supercell": "96 sites, at least 11.91 Å from their images", "formation energy, eV per atom": {"r²SCAN": -0.81, "PBEsol": -0.85, "RPBE": -0.74, "optB86b-vdW": -0.77}, "r²SCAN mean Bader charges, e": {"Ti": 1.26, "Si": -1.26}, "r²SCAN chemical potentials, in eV from the pure elements'": {"Ti-rich": {"Ti": 0.0, "Si": -1.61}, "Si-rich": {"Ti": -1.61, "Si": 0.0}}}, "values": {"migration barrier, eV": {"r²SCAN": 2.83, "PBEsol": 2.71, "RPBE": 2.56, "optB86b-vdW": 2.61}, "vacancy's formation energy, eV": {"against pure Si": {"r²SCAN": 2.82, "PBEsol": 3.01, "RPBE": 2.55, "optB86b-vdW": 2.8}, "Ti-rich": {"r²SCAN": 1.21, "PBEsol": 1.3, "RPBE": 1.07, "optB86b-vdW": 1.25}, "Si-rich": {"r²SCAN": 2.82, "PBEsol": 3.01, "RPBE": 2.55, "optB86b-vdW": 2.8}}, "activation energy with equilibrium vacancies, eV": {"Ti-rich": {"r²SCAN": 4.11, "PBEsol": 4.08, "RPBE": 3.71, "optB86b-vdW": 3.94}, "Si-rich": {"r²SCAN": 5.72, "PBEsol": 5.79, "RPBE": 5.19, "optB86b-vdW": 5.48}}, "binding energy of the lowest pair, eV": {"r²SCAN": -0.06, "PBEsol": -0.08, "RPBE": -0.07, "optB86b-vdW": -0.07}, "activation energy at a fixed concentration of vacancies, eV": {"r²SCAN": 2.9, "PBEsol": 2.79, "RPBE": 2.64, "optB86b-vdW": 2.68}, "r²SCAN binding energy of a pair 4.99 Å apart, eV": -0.06, "the path's highest hop that moves the guest": {"in which": "the guest moves 2.36 Å", "its top over the lowest pair, eV": {"r²SCAN": 1.53, "PBEsol": 1.4, "RPBE": 1.39, "optB86b-vdW": 1.41}}, "directions": "That barrier is for travel along [0 1 0] or any equivalent. A vacancy that goes further than 5.0 Å from the guest wasn't tried, and might open more directions at that barrier.", "migration barrier in all three dimensions (an upper bound), eV": {"r²SCAN": 3.41, "PBEsol": 3.26, "RPBE": 3.13, "optB86b-vdW": 3.18}, "agreement": "r²SCAN, PBEsol, RPBE and optB86b-vdW put the migration barrier from 2.56 to 2.83 eV, a spread of 10% of r²SCAN's value."}, "rates": {"about": "Each is log₁₀ of a rate in s⁻¹, as ν exp(−E/kT) with that functional's energy. ν is 6.7 THz, the frequency in a sine-shaped well of the limiting hop's r²SCAN height, length and mass. That leaves out the entropy and the number of equivalent hops, which can add two or more decades, and an error of 0.1 eV is 0.75 decades at 400 °C.", "one pair's passages over the highest saddle": {"100 °C": {"r²SCAN": -25.4, "PBEsol": -23.8, "RPBE": -21.8, "optB86b-vdW": -22.4}, "400 °C": {"r²SCAN": -8.4, "PBEsol": -7.5, "RPBE": -6.4, "optB86b-vdW": -6.7}, "800 °C": {"r²SCAN": -0.5, "PBEsol": 0.1, "RPBE": 0.8, "optB86b-vdW": 0.6}}}, "the lowest form, in r²SCAN": {"form": "The guest is on a site of Si, 0.08 Å from its centre. Empty site: Si (5.1 Å from the guest).", "guest's nearest atoms' distances, Å": {"Si": [2.24, 2.24], "Ti": [2.56, 2.56, 2.58, 2.58, 2.58, 2.69, 2.71]}, "guest's Bader charge, e": 0.31, "guest's Bader volume, Å³": 8.4, "guest's moment, μB": 0.0, "relaxation volume, Å³": -6.3, "atoms around the guest (x y z from it, Å)": "Si -0.50 1.75 1.31; Si -0.50 -1.75 1.31; Ti -1.35 1.80 -1.23; Ti -1.35 -1.80 -1.23; Ti 0.89 0.00 -2.42; Ti 1.85 1.80 0.02; Ti 1.85 -1.80 0.02; Ti 0.91 0.00 2.53; Ti -2.37 0.00 1.31; Si -3.17 0.00 -1.11; Si 3.28 0.00 -1.10"}, "the highest saddle, in r²SCAN": {"on a hop in which": "an atom of Si moves 3.29 Å", "that atom's nearest atoms' distances, Å": {"Ti": [2.29, 2.3, 2.53, 2.7, 2.79]}, "guest's nearest atoms' distances, Å": {"Si": [2.2, 2.25], "Ti": [2.35, 2.48, 2.54, 2.59, 2.59, 2.68, 2.69]}, "guest's Bader charge, e": 0.28, "guest's Bader volume, Å³": 8.1, "guest's moment, μB": 0.0, "relaxation volume, Å³": 1.0, "atoms around the guest (x y z from it, Å)": "Si -0.56 -1.72 1.26; Si -0.53 1.87 1.13; Ti -1.33 1.38 -1.36; Ti 1.79 -1.72 -0.06; Ti 1.75 1.83 -0.08; Ti 0.84 0.06 2.45; Ti -1.45 -1.73 -1.28; Ti 0.84 0.04 -2.55; Ti -2.41 0.05 1.21; Si 3.21 0.08 -1.20"}, "path": {"about": "Energies here are r²SCAN's with the quicker settings, over form A, which is the lowest with the final ones. These hops can be repeated without end, and each round advances the guest by 1.82 Å along [0 1 0] on average.", "forms": {"A": {"energy, eV": 0.0, "form": "The guest is on a site of Si, 0.08 Å from its centre. Empty site: Si (5.1 Å from the guest)."}, "B": {"energy, eV": 0.01, "form": "The guest is on a site of Si, 0.08 Å from its centre. Empty site: Si (5.0 Å from the guest)."}, "C": {"energy, eV": 0.03, "form": "The guest is on a site of Si, 0.08 Å from its centre. Empty site: Si (4.9 Å from the guest)."}, "D": {"energy, eV": 0.12, "form": "The guest is on a site of Si, 0.1 Å from its centre. Empty site: Si (3.4 Å from the guest)."}, "E": {"energy, eV": 0.05, "form": "The guest is on a site of Si, 0.1 Å from its centre. Empty site: Si (3.6 Å from the guest)."}, "F": {"energy, eV": 0.68, "form": "The guest is on a site of Si, 0.09 Å from its centre. Empty site: Si (2.4 Å from the guest)."}}, "hops": [{"from": "B", "to": "C", "in which": "an atom of Si moves 2.14 Å", "top, eV": 0.81}, {"from": "C", "to": "D", "in which": "an atom of Si moves 2.16 Å", "top, eV": 0.89}, {"from": "D", "to": "C", "in which": "an atom of Si moves 2.16 Å", "top, eV": 0.89}, {"from": "C", "to": "B", "in which": "an atom of Si moves 2.14 Å", "top, eV": 0.81}, {"from": "B", "to": "E", "in which": "an atom of Si moves 3.29 Å", "top, eV": 2.84}, {"from": "E", "to": "F", "in which": "an atom of Si moves 2.21 Å", "top, eV": 1.36}, {"from": "F", "to": "F", "in which": "the guest moves 2.36 Å", "top, eV": 1.54}, {"from": "F", "to": "E", "in which": "an atom of Si moves 2.21 Å", "top, eV": 1.36}, {"from": "E", "to": "B", "in which": "an atom of Si moves 3.29 Å", "top, eV": 2.84}]}, "run_times": ["r²SCAN relaxation of the perfect supercell, in our DFT code (96 atoms): 67 s on 16 vCPUs (AMD EPYC).", "r²SCAN single points at the full cutoff, on the fine mesh with a search for lower electronic states, and on the coarse mesh, in our DFT code, 10 runs (95 to 96 atoms): 22 to 47 s each on one H100.", "single points in PBEsol, RPBE, optB86b-vdW, in our DFT code, 4 runs (95 to 96 atoms): 13 to 99 s each on one H100.", "relaxations of a reference crystal or molecule in each functional, in our DFT code, 8 runs (2 to 8 atoms): 5 to 53 s each on 8 vCPUs (AMD EPYC).", "a search for forms and paths with the learned potential PET-MAD-S 1.6, which only proposes structures (95 atoms): 1,104 s on 8 vCPUs (Intel Xeon).", "a stretch of the search for the lowest path, which is many r²SCAN relaxations and elastic bands, in our DFT code (95 atoms): 124 s on one H100.", "a search for single sites' forms with the learned potential PET-MAD-S 1.6, which only proposes structures, 2 runs (95 to 96 atoms): 51 to 282 s each on 4 vCPUs (AMD EPYC, Intel Xeon).", "r²SCAN relaxations of one site, in our DFT code, 2 runs (95 to 96 atoms): 45 to 70 s each on 8 vCPUs (AMD EPYC, AMD EPYC 9755)."]}